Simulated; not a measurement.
{"formula": "Ba6S5", "space_group": "C2/m", "property": "plasma frequency and Fermi velocity", "method": {"name": "r²SCAN+rVV10", "program": "The DFT code and BoltzTraP2 26.3.1", "known_error": "In our tests on 28 metals, its plasma frequencies missed the measured ones by 13% in the median and were mostly too high, most of all in the magnets Fe and FeSn, at 1.7 and 2.6 times the measured."}, "notes": ["BoltzTraP2 interpolated the bands from 1241 irreducible k-points. The sums over the Fermi surface are at 300 K, without spin–orbit coupling. The plasma frequency is Drude's, unscreened. All electrons are taken to have one mean free path λ, which isn't calculated. Correlations that make electrons heavier are left out.", "These are the figures of the magnetic order that is given, and can change much with that order."], "caution": "The crystal's structure or ground state is in some doubt; see the notes after the results.", "values": {"plasma_frequency_eV": 1.94, "rms_fermi_velocity_1e5_m_per_s": 3.73, "resistivity_times_mean_free_path_1e-16_ohm_m2": 50.8, "lowest_plasma_frequency_eV": 1.76, "highest_plasma_frequency_eV": 2.17, "resistivity_times_mean_free_path_along_best_axis_1e-16_ohm_m2": 40.5, "resistivity_times_mean_free_path_along_worst_axis_1e-16_ohm_m2": 62.4, "spin_polarisation_of_current_percent": -1}, "structure": {"cell": {"a": 7.805, "b": 13.518, "c": 7.802, "beta": 109.51}, "sites": [["Ba", "4i", 0.2431, 0, 0.756], ["Ba", "8j", 0.244, 0.1712, 0.2459], ["S", "2a", 0, 0, 0], ["S", "4g", 0, 0.334, 0], ["S", "4h", 0, 0.1666, 0.5]], "relaxed_in": "r²SCAN+rVV10", "starting_structure": "a calculated one from the Alexandria database"}, "ground_state": {"method": "r²SCAN+rVV10", "program": "dft", "energy_above_hull_meV_per_atom": 29, "magnetic_order": "ferromagnetic", "kind_of_order_is_decided_in_this_method": false}, "notes_on_the_results": {"notes": ["The plasma frequency is 2.17 eV at 7° from [101], 1.85 at 7° from [10−1] and 1.76 along b, with a root mean square of 1.94.", "The resistivity times λ is 40.5 × 10⁻¹⁶ Ω m² at 7° from [101], 54.7 at 7° from [10−1] and 62.4 along b, with a harmonic mean of 50.8.", "The mean plasma frequency is 1.36 eV for the majority spin and 1.37 eV for the minority spin, which add in squares. In these sums the two spins have 0.15 and 0.21 states per eV and atom, with root-mean-square velocities of 4.03 and 3.48 × 10⁵ m/s. With one relaxation time, the current's spin polarisation is 1%, in favour of the minority spin.", "The remaining notes are on the crystal's structure and ground state.", "The magnetic order is undecided, since a rougher run with opposed spins, which are slight within the atomic spheres, ended near or below parallel spins and wasn't followed up. DFT often gives a metal weak moments that the real one lacks, so this one's may not be real."]}, "run_times": {"this_property": ["r²SCAN+rVV10 single point with band energies, 8 runs (11 atoms, 294 k-points, spin-polarised): from 20 s (bands at 64 k-points) to 63 s (bands at 320 k-points) on 16 vCPUs (AMD EPYC), summing to 6.7 min.", "BoltzTraP2, band interpolation and Boltzmann transport, 4 runs (11 atoms, 7 bands): from 2 s (64 irreducible k-points) to 10 s (1,241 irreducible k-points) on 4 vCPUs (AMD EPYC), summing to 17 s.", "Together these used 1.8 vCPU-hours."]}}